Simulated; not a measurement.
{"material": "Pm-3m MgPd(110) on Pm-3m NbIr₃(110)", "family": "joints between two conductors", "design": {"substrate": "NbIr3", "film": "MgPd", "fit": 1}, "method": "One abrupt interface between two stoichiometric slabs in vacuum, at 0 K, with the film strained to the substrate. Indices are on the axes of each space group's standard setting. Each crystal was relaxed beforehand in r²SCAN+rVV10 in VASP. The learned potential PET-MAD ranked its faces and endings, and with D3 chose the arrangement, and but for magnetic metals and some other magnets set the film's thinning and inner displacements and each slab's far face, which DFT holds as they are. r²SCAN+rVV10 in our DFT code (PAW, 480 eV, dipole correction) relaxed up to 6 Å on each side of the interface, and the same atoms of each slab alone, for up to three pairs of endings. The values are those of the pair with the highest work of separation less the cost of its two cuts, which is the potential's less what the bare slabs gain in DFT.", "check_against_measurements": {"summary": "The works were compared with published values for 30 pairs. The 6 pairs of solid elements, whose values rest on estimated surface energies, were 0.27 J/m² off (root mean square), but the 24 of a metal on a carbide, nitride or boride, mostly measured as liquid drops and then raised by 28% (the median by which the solid metals' calculated surface energies exceed their liquids' measured surface tensions), were 1.3 J/m² too high on average, and their differences hardly beat predicting none (1.15 against 1.26 J/m²). The work functions of 41 faces, nearly all of elements, were 0.31 eV off, and 0.11 eV too low on average. Works between other compounds, and the distance, are unchecked. About a fifth of the library was added after this comparison: most of its magnets, ordered alloys and semimetals, every crystal of over 24 atoms, and those with Pr, Nd or a noble gas.", "properties": {"work of separation": {"bar": "missed, with an error in a change of 1.18 J/m², against a bar of 0.45 and 1.44 for predicting no change", "least_change_taken_as_resolved": "1.45 J/m²"}, "contact potential": {"bar": "missed, with an error in a change of 0.41 eV, against a bar of 0.30 and 0.82 for predicting no change", "least_change_taken_as_resolved": "0.45 eV"}}}, "warnings": ["Nothing tests how far the two crystals would react in time, or whether this interface could be grown. Other faces, endings or oxygen contents can give very different values."], "caution": "Some of these results are doubtful; see the notes after them.", "substrate": {"formula": "NbIr3", "space_group": "Pm-3m", "lattice_lengths_A": [3.888, 3.888, 3.888], "face": "(110)", "cells_in_the_ending": 1, "outer_planes_before_relaxing": "Ir₂, NbIr at 1.4 Å, Ir₂ at 2.7 Å", "on_the_relaxed_bare_face": "each element's outermost atom lies at a depth of 0.0 Å for Ir and 1.2 Å for Nb", "bare_work_function_eV": 4.6}, "film": {"formula": "MgPd", "space_group": "Pm-3m", "lattice_lengths_A": [3.142, 3.142, 3.142], "face": "(110)", "cells_in_the_ending": 1, "outer_planes_before_relaxing": "MgPd, MgPd at 2.2 Å", "on_the_relaxed_bare_face": "each element's outermost atom lies at a depth of 0.0 Å for Mg and 0.3 Å for Pd", "note": "The lattice lengths are the unstrained crystal's, and the bare levels the strained film's.", "bare_work_function_eV": 4.13}, "fit": "3 cells of MgPd(110) on 2 of NbIr₃(110), with [1-11] along [1-10], in 42.8 Å² and 76 atoms; the film is strained by +1.0% and +1.0% in the plane and −0.7% along its normal", "values": {"work_of_separation_J_per_m2": 3.71, "shortest_distance_across_A": 2.55, "contact_potential_eV": -0.47}, "standard_errors": {}, "definitions": {"work_of_separation_J_per_m2": "The energy to part the interface into two relaxed slabs, with the film still strained.", "shortest_distance_across_A": "The shortest distance between an atom of the substrate and one of the film.", "contact_potential_eV": "The film's work function less the substrate's, on the bare faces that join."}, "search": ["the learned potential PET-MAD, with D3's dispersion, relaxed 32 placings of 2 pairs of endings, and has a work of separation of 3.98 J/m² for this one", "NbIr₃ ends, before relaxing and in one cell of its face, in Ir₂, NbIr at 1.4 Å, Ir₂ at 2.7 Å", "MgPd ends, before relaxing and in one cell of its face, in MgPd, MgPd at 2.2 Å"], "other_endings": ["in the same DFT with NbIr₃ ending in NbIr, Ir₂ at 1.4 Å, NbIr at 2.7 Å, which ranks 0.56 J/m² behind: contact potential +0.20 eV and work of separation 3.14 J/m², with a bare work function of 3.94 eV for NbIr₃ and Mg–Ir nearest across (its joined cell's furthest atom, of Mg, moved 1.89 Å; less sure, for a rearranged joined cell)"], "bonding": "shortest distance across 2.55 Å (Mg–Ir, the film's atom first); contacts within 1.17 times their covalent radii and 0.7 Å of both atoms' shortest: Mg–Ir 25.7 per nm² at 2.55–3.23 Å, Pd–Ir 18.7 per nm² at 2.61–3.10 Å, Pd–Nb 2.3 per nm² at 2.86 Å", "structure": {"cell_A": [[0.0, 5.498, 0.0], [-7.776, 0.0, 0.0], [0.0, 0.0, 38.4]], "symbols": "Nb Ir Ir Ir Nb Ir Ir Ir Nb Ir Ir Ir Nb Ir Ir Ir Nb Ir Ir Ir Nb Ir Ir Ir Nb Ir Ir Ir Nb Ir Ir Ir Nb Ir Ir Ir Nb Ir Ir Ir Mg Pd Mg Pd Mg Pd Mg Pd Mg Pd Mg Pd Mg Pd Mg Pd Mg Pd Mg Pd Mg Pd Mg Pd Mg Pd Mg Pd Mg Pd Mg Pd Mg Pd Mg Pd", "substrate_atoms": 40, "positions_from_the_learned_potential_A": [[-3.89, 2.75, 6.6], [-3.89, 5.49, 6.61], [-1.94, 4.11, 7.76], [-1.94, 1.38, 7.76], [-3.89, 5.5, 9.21], [-3.89, 2.75, 9.19], [-1.94, 1.38, 10.58], [-1.94, 4.12, 10.58], [-3.89, 2.75, 11.96], [-3.89, 0.0, 11.96], [-1.94, 4.12, 13.33], [-1.94, 1.37, 13.33], [-3.89, 0.0, 14.73], [-3.89, 2.75, 14.7], [-1.94, 1.38, 16.06], [-1.94, 4.13, 16.06], [-3.84, 2.76, 17.54], [-3.89, 5.5, 17.41], [-1.96, 4.08, 18.79], [-1.97, 1.27, 18.79], [-7.77, 2.75, 6.6], [-7.77, 5.49, 6.61], [-5.83, 4.11, 7.76], [-5.83, 1.38, 7.76], [-0.0, 5.5, 9.21], [-0.0, 2.75, 9.19], [-5.83, 1.38, 10.58], [-5.83, 4.12, 10.58], [0.0, 2.75, 11.96], [0.0, 0.0, 11.96], [-5.83, 4.12, 13.33], [-5.83, 1.37, 13.33], [-7.77, 0.0, 14.75], [-7.77, 2.75, 14.71], [-5.84, 1.36, 16.06], [-5.84, 4.12, 16.05], [-0.04, 2.75, 17.59], [-0.01, 0.0, 17.46], [-5.83, 4.16, 18.73], [-5.81, 1.49, 18.75], [-2.96, 0.51, 31.8], [-5.55, 5.09, 31.59], [-4.25, 4.17, 29.51], [-4.25, 1.42, 29.54], [-2.96, 0.5, 27.34], [-5.55, 5.09, 27.34], [-4.29, 4.22, 25.15], [-4.29, 1.49, 25.18], [-3.03, 0.65, 23.11], [-5.53, 4.96, 22.78], [-4.17, 0.08, 20.3], [-4.11, 2.85, 20.42], [-5.55, 2.34, 31.8], [-0.37, 1.42, 31.59], [-6.84, 0.51, 29.51], [-6.84, 3.25, 29.54], [-5.55, 2.34, 27.34], [-0.37, 1.42, 27.34], [-6.8, 0.45, 25.12], [-6.81, 3.18, 25.16], [-5.51, 2.22, 22.8], [-0.32, 1.34, 23.02], [-7.27, 0.26, 20.47], [-6.94, 3.03, 20.8], [-0.37, 4.17, 31.8], [-2.96, 3.26, 31.59], [-1.66, 2.34, 29.51], [-1.66, 5.09, 29.54], [-0.37, 4.17, 27.34], [-2.96, 3.25, 27.34], [-1.66, 2.36, 25.16], [-1.65, 5.1, 25.18], [-0.3, 4.11, 23.05], [-3.0, 3.4, 23.05], [-1.64, 2.44, 21.03], [-1.81, 5.14, 21.18]], "relaxed_positions_A": [[-3.89, 2.75, 6.6], [-3.89, 5.49, 6.61], [-1.94, 4.11, 7.76], [-1.94, 1.38, 7.76], [-3.89, 5.5, 9.21], [-3.89, 2.75, 9.19], [-1.94, 1.38, 10.58], [-1.94, 4.12, 10.58], [-3.89, 2.75, 11.96], [-3.89, 0.0, 11.96], [-1.94, 4.12, 13.33], [-1.94, 1.37, 13.33], [-3.89, 0.0, 14.74], [-3.89, 2.75, 14.68], [-1.94, 1.39, 16.05], [-1.95, 4.12, 16.04], [-3.83, 2.76, 17.55], [-3.9, 5.5, 17.42], [-1.95, 4.1, 18.78], [-1.97, 1.26, 18.77], [-7.77, 2.75, 6.6], [-7.77, 5.49, 6.61], [-5.83, 4.11, 7.76], [-5.83, 1.38, 7.76], [-0.0, 5.5, 9.21], [-0.0, 2.75, 9.19], [-5.83, 1.38, 10.58], [-5.83, 4.12, 10.58], [0.0, 2.75, 11.96], [0.0, 0.0, 11.96], [-5.83, 4.12, 13.33], [-5.83, 1.37, 13.33], [-7.77, 0.0, 14.76], [-7.77, 2.75, 14.69], [-5.84, 1.37, 16.05], [-5.83, 4.12, 16.05], [-0.05, 2.75, 17.58], [0.0, 0.01, 17.46], [-5.83, 4.15, 18.72], [-5.81, 1.49, 18.73], [-2.93, 0.52, 31.88], [-5.52, 5.1, 31.67], [-4.22, 4.19, 29.59], [-4.23, 1.44, 29.62], [-2.93, 0.52, 27.42], [-5.52, 5.1, 27.42], [-4.26, 4.22, 25.21], [-4.27, 1.49, 25.23], [-3.0, 0.63, 23.14], [-5.51, 4.94, 22.85], [-4.17, 0.07, 20.32], [-4.09, 2.83, 20.4], [-5.52, 2.36, 31.88], [-0.34, 1.44, 31.67], [-6.82, 0.52, 29.59], [-6.82, 3.27, 29.62], [-5.52, 2.35, 27.42], [-0.34, 1.44, 27.42], [-6.78, 0.45, 25.18], [-6.79, 3.18, 25.22], [-5.5, 2.22, 22.83], [-0.31, 1.33, 23.06], [-7.22, 0.28, 20.53], [-6.93, 3.05, 20.82], [-0.34, 4.19, 31.88], [-2.93, 3.27, 31.67], [-1.63, 2.35, 29.59], [-1.63, 5.1, 29.62], [-0.34, 4.18, 27.42], [-2.93, 3.27, 27.42], [-1.64, 2.35, 25.22], [-1.63, 5.1, 25.24], [-0.29, 4.09, 23.09], [-2.99, 3.38, 23.09], [-1.63, 2.41, 21.03], [-1.78, 5.09, 21.19]], "largest_force_eV_per_A": 0.022}, "notes_on_the_results": {"warnings": ["The joined cell has rearranged, moving an atom of Mg in MgPd by 1.5 Å, and another search could end elsewhere."]}, "run_times": ["structure search with the learned potential PET-MAD and D3 (76 atoms): 143 s on 16 vCPUs (AMD EPYC).", "r²SCAN+rVV10 relaxation of a slab in our DFT code, 5 runs (36 to 76 atoms): 49 to 335 s each on 16 vCPUs (Intel Xeon).", "r²SCAN+rVV10 single point of a slab in our DFT code, 5 runs (36 to 76 atoms): 27 to 247 s each on 16 vCPUs (Intel Xeon)."]}